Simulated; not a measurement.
{"property": "adsorption energy", "adsorbate": "EtCOOH", "adsorbate_name": "propionic acid", "adsorbate_formula": "C3H6O2", "surface": "bare Ir(111)", "series": ["Adsorption of the carboxylic acids, RCOOH, on bare Ir(111), changing the group R", "Adsorption of ethyl compounds, EtX, on bare Ir(111), changing the head group X", "Adsorption of EtCOOH on the close-packed faces of bare metals, changing the metal"], "definition": "The energy of the slab with one adsorbate, less those of the relaxed clean slab and the free adsorbate, so that a negative one means binding. It has no zero-point, thermal or spin–orbit term.", "method": "Plane-wave PAW DFT, with a dipole correction and Gaussian smearing of 0.2 eV, extrapolated to none. r²SCAN+rVV10 relaxed the slabs at a cutoff of 570 eV with a shifted 2×2 mesh, and their energies are single points with a shifted 3×3 mesh. rev-vdW-DF2 and vdW-DF2 each relaxed the lowest structure and its references again, with no search of its own (so a looser form may be lower in it) and with the slab scaled to its own lattice, at 510 eV (570 for vdW-DF2). The free adsorbate is in a box, at Γ with 0.01 eV of smearing, relaxed from a conformer that the learned potential OrbMol chose. The DFT code's cutoffs are the middle of a smooth edge, and its single points have its search for lower electronic states. The slab's runs have no spin.", "slab": "The slab was cut from the bulk crystal, with 4 atomic layers. The lowest 2 are held at the bulk's places. Its cell has 64 Ir, and one adsorbate on one side, which is 0.98 per nm².", "search": "The learned potential PET-MAD with D3 and another learned potential proposed poses from 240 starts and 48 further moves. DFT took a few steps in 10 trials, and went on to relax 5. The search was for the whole molecule, and didn't look for its reactions, whose products may lie much lower. Starts were put in contact, so a barrier may lie between the gas and a structure here.", "known_errors": "Against 16 measured energies of NH₃ and small organic molecules on Cu, Ag, Au and Pt, r²SCAN+rVV10 failed our check. It missed them by 0.22 eV on average (31% of their mean), always binding too strongly, and changes between like cases by 0.22 eV (42%). The other methods' errors in the energies were 11% in rev-vdW-DF2, 34% in vdW-DF2 and 55% in RPBE (4 cases). Against the RPA on its own structures, on Cu, Ru, Mo and TiN, r²SCAN+rVV10 bound molecules more strongly by 0.42 eV on average (44%, in 38 cases), and atoms and radicals by 0.45 eV (12%, in 17). rev-vdW-DF2 did so by 21% and 13%. In 70 random cases, two searches that were at least as thorough as this one differed by over 0.05 eV in five (by up to 1.2 eV, or about 50%), and in a sixth only one of them found a minimum with the molecule whole. So a lower structure is missed in a few per cent or more. In 25 cases, 1.3 to 2 times the area moved the energy by 0.02 eV on average (1%), and 0.19 at most. On ten metallic faces two more held layers moved CO's and O's energies by 0.06 eV on average (2%), and by 0.13 at most. ", "adsorption_energy_eV": {"r²SCAN+rVV10": -1.06, "rev-vdW-DF2": -0.85, "vdW-DF2": -0.57}, "agreement": "The 3 functionals agree on the sign. They span 0.49 eV, or 46% of r²SCAN+rVV10's value.", "log10_of_the_desorption_rate_per_s": {"about": "Only an estimate, which takes the binding energy for the barrier. Its prefactor of 1e16 per second is assumed, and could be off by two or three powers of ten. Each 0.1 eV of error in the energy is about another, and r²SCAN+rVV10 mostly binds too strongly, so the true rate is probably higher, and may lie outside the range. A reaction may come first.", "150 °C": {"r²SCAN+rVV10": 3, "range_over_the_functionals": [3, 9]}, "300 °C": {"r²SCAN+rVV10": 7, "range_over_the_functionals": [7, 11]}}, "in_r²SCAN+rVV10": {"geometry": {"about": "A bond here is a distance within 0.4 Å of the sum of two covalent radii, or 0.3 Å with H.", "binding": "1 of its O is bonded to 1 Ir of the surface.", "bonds_to_the_surface": {"adsorbate O (which had bonds to 1 C) to surface Ir": {"ang": [2.13], "bond_index_ICOBI": [0.28]}}, "height_of_its_lowest_O_over_the_outermost_Ir_ang": 2.18, "its_most_changed_bonds_free_and_adsorbed_ang": {"C–O": [[1.356, 1.305], [1.204, 1.238]], "O–H": [[0.968, 1.002]]}, "largest_move_in_the_slab_but_for_H_ang": {"Ir": 0.07}, "shortest_distance_to_its_periodic_images_ang": 7.27}, "parts_of_the_energy_eV": {"straining_the_slab": 0.06, "straining_the_adsorbate": 0.15, "joining_the_two_in_those_shapes": -1.27}, "rVV10's_term_within_the_whole_eV": -0.37, "bader_charges_e": {"net_on_the_adsorbate's_atoms": 0.04, "at_its_closest_bonds_before_and_after": {"adsorbate O (which had bonds to 1 C)": [-1.23, -1.19], "surface Ir": [-0.07, 0.16]}}, "dipole_of_the_free_adsorbate_debye": 1.65, "work_function_clean_and_covered_eV": [5.63, 4.48], "d_band_centre_of_the_clean_site_from_the_fermi_level_eV": {"Ir": -2.32}, "other_relaxed_structures": [{"binding": "1 of its O is bonded to 1 Ir of the surface.", "closest_bonds": ["adsorbate O (which had bonds to 1 C) to surface Ir, 2.13 Å"], "energy_from_the_same_zero_eV": -1.03}, {"binding": "1 of its C is bonded to 1 Ir of the surface; 2 of its O are each bonded to 1 Ir of the surface.", "closest_bonds": ["adsorbate C (which had bonds to 1 C and 2 O) to surface Ir, 2.12 Å", "adsorbate O (which had bonds to 1 C) to surface Ir, 2.05 Å"], "energy_from_the_same_zero_eV": -0.71}], "structure": {"about": "In Å, from the slab's nearest atom, with z along the outward normal.", "cell_ang": [[10.844, 0.0, 0.0], [-5.422, 9.391, 0.0], [0.0, 0.0, 28.0]], "adsorbate": ["C -0.10 -1.53 4.54", "C -0.05 -0.01 4.47", "C -0.02 0.51 3.06", "O -0.02 -0.28 2.11", "O 0.00 1.81 2.96", "H -0.12 -1.85 5.58", "H -0.99 -1.92 4.04", "H 0.77 -1.97 4.06", "H -0.91 0.45 4.96", "H 0.83 0.40 4.97", "H 0.01 2.08 2.00"], "nearest_atoms_of_the_slab": ["Ir 0.00 0.00 0.00", "Ir 1.36 2.37 -0.08", "Ir -1.37 2.37 -0.07", "Ir -1.37 -2.36 -0.08", "Ir 1.37 -2.37 -0.08", "Ir 0.00 4.70 -0.07", "Ir -2.74 0.00 -0.08", "Ir 2.73 0.00 -0.08", "Ir 2.71 4.69 -0.07", "Ir -2.72 4.69 -0.08"]}}, "as_the_other_functionals_relaxed_it": {"rev-vdW-DF2": {"lattice_longer_by_percent": 0.6, "bond_from_its_O_to_Ir_ang": 2.15}, "vdW-DF2": {"lattice_longer_by_percent": 4.0, "bond_from_its_O_to_Ir_ang": 2.27}}, "orbital_levels_from_the_vacuum_eV": {"about": "An empty level within 1.2 eV of the vacuum is left out.", "r²SCAN+rVV10": {"free_adsorbate": {"highest_filled": -6.78}}}, "runs_below": "They are those on the slab with its adsorbate, and any that ran out of memory. The references' had like inputs, and are left out with their warnings. The first steps were stopped after six on purpose, which the DFT code can call a failure.", "run_times": ["relaxations with a learned potential, and not DFT (75 atoms): 33 s on one shared H100.", "search for poses with the learned potential PET-MAD-S 1.6.0 and D3 (75 atoms): 1,151 s on 16 vCPUs (AMD EPYC).", "r²SCAN+rVV10 first steps from several poses in the DFT code, 3 runs (75 atoms): 491 to 3,806 s each on 8 vCPUs (AMD EPYC, Intel Xeon).", "r²SCAN+rVV10 relaxation, 4 runs (75 atoms): 824 to 2,013 s each on 8 vCPUs (Intel Xeon).", "r²SCAN+rVV10 single point, 3 runs (75 atoms): 396 to 1,496 s each on 8 vCPUs (AMD EPYC, Intel Xeon).", "rev-vdW-DF2 relaxation (75 atoms): 585 s on 8 vCPUs (Intel Xeon).", "rev-vdW-DF2 single point (75 atoms): 227 s on 8 vCPUs (Intel Xeon).", "vdW-DF2 relaxation (75 atoms): 597 s on 8 vCPUs (AMD EPYC).", "vdW-DF2 single point (75 atoms): 121 s on 8 vCPUs (AMD EPYC)."]}